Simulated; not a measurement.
{"subject": "A step of wet etching: the Zr–O bond of Zr(OH)F₂–OZr(OH)₃, attacked in water by F⁻, with 3 further water molecules", "context": "The cluster is a free molecule that stands for one site of ZrO₂, with no lattice to hold it. A metal starts with at most four neighbours here, fewer than it has in many solids, and so may react far more easily than its film. Its levels include its uptake of water, which is taken to be fast, so they aren't like for like with a nonmetal's. It can take up only the case's own few waters, which it shares with any second metal, so it may still have too few. The etchant is met in ammonium fluoride and buffered HF. Clusters and etchants are crossed systematically, so this needn't be a workable etch, and one step's rate isn't a film's etch rate.", "cluster_smiles": "[OH][Zr]([OH])([OH])[O:2][Zr:1]([OH])([F])[F]", "etchant_smiles": "[F-:3]", "numbered_atoms": "1 is the centre, 2 leaves it, and 3 or an atom like it attacks. Protons on N, O, S and halogens are free to move, so the names are of the starting forms.", "total_charge": -1, "method": {"search": "A learned potential (OrbMol-v2), with a correction for the solvent that we fitted to DFT, searched at random for the complexes, intermediates and saddles, with protons passing directly or by way of the other molecules. It kept only paths on which the named etchant breaks the named bond, though a water may bind the centre too, and which leave the cluster's other bonds whole. So an attack by another of the molecules, on another bond or on a capping group may be faster. It also left out structures with a further bridge to a metal, which can be much lower. Most of that search ran on a quicker network that we taught to copy the potential, which then refined the lowest. A second search tried more of the waters on each metal, and other ways of sharing them and their protons, at the minima and saddles of the likelier paths, and a third did so again at those that then seemed to decide the barrier. DFT converged those that seemed clearly lower, and ωB97M-V chose among them. B3LYP-D4 binds each of a metal's ligands about 10 kJ/mol more weakly than ωB97M-V. That, and its liking for H₃O⁺, were then allowed for in choosing those forms, the paths and the side wells. All structures are closed shells, so no path by way of radicals, or of the solid's own electrons and holes, was searched.", "structures_and_vibrations": "B3LYP-D4 in PySCF, in a C-PCM continuum of water with SMD's radii (but at least 2 Å for metals), then converged the lowest candidates, followed each saddle downhill to both its ends by relaxations in short steps, and gave the vibrations, by differences of its forces. Its basis is def2-SVP on H to F, and def2-TZVP on heavier atoms without the main groups' f functions, with diffuse functions on N, chalcogens and halogens. Every structure, vibration and energy here is from DFT or beyond. ", "energies": "Final energies are single points by PySCF, in the def2-TZVPD basis with density fitting, in SMD's continuum of water at 25 °C, with SMD18's radii for Br and I and at least 2 Å for each metal. Elements past Kr have def2's scalar-relativistic core potentials, and there is no other relativity, no spin–orbit coupling and no counterpoise correction. The second continuum is C-PCM, with 1.2 times the van der Waals radii (1.32 Å for H, and at least 2.4 Å for metals) and no surface tensions. The values in a vacuum are on the same structures. There most ions with two or more negative charges don't bind their last electrons, which only the basis holds in. CCSD(T) is a composite estimate of its basis limit in a vacuum, with ωB97M-V's solvation energy added: Hartree–Fock in quadruple zeta, MP2's correlation extrapolated from triple and quadruple zeta (both by PySCF), and Psi4's DLPNO-CCSD(T) less its local MP2 in triple zeta, with its normal cut-offs, but for a tight one on pairs and looser ones on triples. The bases are jun-cc-pV(n+d)Z for H, B to F and Al to Cl, cc-pwCVnZ for the d block, and aug-cc-pwCVnZ less its highest diffuse shell for the heavier p block, with core potentials from Cu on. The d block's outer cores and the heavier p block's d shells are correlated, and other cores are frozen. On 14 small reactions of ours, the local approximation was 0.014 eV (0.6% of their mean size) from canonical CCSD(T) on average, and at most 0.04 eV (3%), and bound every complex a little too weakly.", "charges_and_bond_orders": "Charges, Wiberg's bond orders (both in intrinsic atomic orbitals) and frontier levels are ωB97M-V's in SMD. Atoms are numbered by their lines in that point's own structure, and angles are in degrees.", "free_energies": "A free energy adds to each method's energy the zero-point and thermal terms of a rigid rotor and harmonic oscillator, with Grimme's free-rotor entropy for soft modes, at 1 mol/L. Each state is the lowest arrangement that was found for it, with no symmetry number or entropy of conformers, so values are for one bond. Changes of conformer and of hydrogen bonds, the moves of protons away from an intermediate's centre or within the reactants' and products' complexes, and a metal's uptake of water are all taken to be fast.", "barriers_and_rates": "The barrier is the largest rise in free energy along the path, from the separate reactants, their complex, or any intermediate that is reached before that rise's top. B3LYP-D4, with estimated thermal terms, judges which minima off the path are so reached. But where such a minimum seemed deep enough to raise the barrier, and its way in lay within about 30 kJ/mol of that top, ωB97M-V at 25 °C settles it for all methods. Every method's barrier is along the path that is lowest by ωB97M-V, which needn't be its own lowest. Rates are Eyring's, with no tunnelling or recrossing. The continuum is that of pure water at 25 °C at every temperature, which is a rough stand-in for a hot or concentrated bath, and its own entropy is counted in the energy. Bringing molecules together costs a gas's entropy here, so a barrier from the separate reactants probably grows too fast with temperature, by roughly 15 kJ/mol in 100 K, and these rates give no reliable activation energy."}, "known_errors": "These calculations missed their check against measurements, in every method. On 31 measured rates of molecules in water, ωB97M-V's barriers are 13 kJ/mol (17%) off on average, which is over a hundredfold in rate. It orders 49 of 53 clearly different pairs of molecules' rates rightly, but its differences are about as far off as the measured ones are large. Against 19 etch rates of Si, Ge and their compounds, each taken as one site's barrier, it's 27 kJ/mol (30%) off, and orders only 16 of 21 clear pairs rightly, so it doesn't predict selectivities. Its 22 activation energies are 30 kJ/mol (51%) too low on average. No molecule tested an oxidation, fluoride's attack on Si, or any bond of Si or Ge but Si–O, and nothing tested HfO₂, ZrO₂, a low-k film or any III–V compound but AlN. For metals, ωB97M-V's barriers are 15 kJ/mol (29%) too low on average for eight exchanges on dissolved Al and Ga. Against nine etch rates of metals' oxides they are 44 (54%) too low, and order only 8 of 14 clear pairs rightly. In our own tests, three new searches in place of the one, with an earlier and less thorough way of following them up, moved 102 barriers by 4 kJ/mol (6%) on average, 13 of them by over 10, and by at most 26. Converging and vibrating the structures again in a triple-zeta basis on every atom moved 21 smaller cases' barriers by 1.2 kJ/mol (1.4%) on average, and by at most 4. The forces leave out the grid's response. Adding it, on a finer grid, moved 34 structures' free energies by 0.3 kJ/mol on average (0.4% of a typical barrier), and by at most 3.", "separate_reactants": {"about": "The zero of every level is the cluster alone at 1 mol/L, and the etchant together with its waters at 1 mol/L, each in the continuum. Its metal has taken up no more water there, so the other levels include any that it then binds.", "cluster": {"centre": "Zr6", "centre's_charge": 1.95, "centre's_neighbours": [{"atoms": "Zr6–O5", "group": "O(Zr), which leaves", "length_ang": 1.943, "bond_order": 0.98, "charge": -0.83, "hydrogen_bonds_accepted": 0}, {"atoms": "Zr6–O7", "group": "OH", "length_ang": 1.963, "bond_order": 0.93, "charge": -0.86, "hydrogen_bonds_accepted": 0, "angle_from_the_leaving_atom": 101}, {"atoms": "Zr6–F8", "group": "F", "length_ang": 1.972, "bond_order": 0.7, "charge": -0.57, "hydrogen_bonds_accepted": 0, "angle_from_the_leaving_atom": 111}, {"atoms": "Zr6–F9", "group": "F", "length_ang": 1.972, "bond_order": 0.7, "charge": -0.57, "hydrogen_bonds_accepted": 0, "angle_from_the_leaving_atom": 111}], "highest_filled_eV": -11.079, "lowest_empty_eV": 0.494}, "etchant_with_its_waters": {"molecules": "F⁻ + 3 H₂O", "highest_filled_eV": -11.043, "imaginary_modes_counted_as_real_per_cm": ["44i"]}}, "mechanism": "binding first: the metal takes a new group, beside its waters or in place of one, and the bond breaks afterwards", "lowest_path_found": [{"point": "the reactants' complex", "molecules": "Zr₂H₁₀O₈F₂ + F⁻", "free_energy_at_25_C_kJ_per_mol": {"ωB97M-V": -68.2, "PBE0-D3(BJ)": -48.6, "r²SCAN-D4": -68.6, "LC-ωPBE-D3(BJ)": -59.0, "ωB97M-V in C-PCM": -120.3}, "energy_without_thermal_terms_by_ωB97M-V_kJ_per_mol": -155.2, "centre": "Zr6", "centre's_charge": 1.83, "centre's_neighbours": [{"atoms": "Zr6–O5", "group": "O(Zr), which leaves", "length_ang": 1.915, "bond_order": 1.08, "charge": -0.85, "hydrogen_bonds_accepted": 0}, {"atoms": "Zr6–O7", "group": "OH", "length_ang": 2.03, "bond_order": 0.74, "charge": -0.87, "hydrogen_bonds_accepted": 1, "angle_from_the_leaving_atom": 104}, {"atoms": "Zr6–F8", "group": "F", "length_ang": 2.005, "bond_order": 0.65, "charge": -0.6, "hydrogen_bonds_accepted": 0, "angle_from_the_leaving_atom": 102}, {"atoms": "Zr6–F9", "group": "F", "length_ang": 2.008, "bond_order": 0.64, "charge": -0.6, "hydrogen_bonds_accepted": 0, "angle_from_the_leaving_atom": 115}, {"atoms": "Zr6–O13", "group": "OH₂", "length_ang": 2.272, "bond_order": 0.34, "charge": -0.74, "hydrogen_bonds_accepted": 0, "angle_from_the_leaving_atom": 95}]}, {"point": "saddle 1", "what": "Between the two ends of its descents, Zr6–F10 forms and H20 moves from F10 to O12.", "unstable_mode_per_cm": "91i", "that_mode_mostly_changes": ["Zr6–F10"], "free_energy_at_25_C_kJ_per_mol": {"ωB97M-V": -50.4, "PBE0-D3(BJ)": -30.1, "r²SCAN-D4": -50.6, "LC-ωPBE-D3(BJ)": -42.4, "ωB97M-V in C-PCM": -114.0}, "energy_without_thermal_terms_by_ωB97M-V_kJ_per_mol": -116.8, "centre": "Zr6", "centre's_charge": 1.8, "centre's_neighbours": [{"atoms": "Zr6–O5", "group": "O(Zr), which leaves", "length_ang": 1.989, "bond_order": 0.84, "charge": -0.84, "hydrogen_bonds_accepted": 0}, {"atoms": "Zr6–O7", "group": "OH", "length_ang": 2.099, "bond_order": 0.61, "charge": -0.88, "hydrogen_bonds_accepted": 1, "angle_from_the_leaving_atom": 89}, {"atoms": "Zr6–F8", "group": "F", "length_ang": 2.026, "bond_order": 0.59, "charge": -0.63, "hydrogen_bonds_accepted": 0, "angle_from_the_leaving_atom": 137}, {"atoms": "Zr6–F9", "group": "F", "length_ang": 2.035, "bond_order": 0.6, "charge": -0.63, "hydrogen_bonds_accepted": 0, "angle_from_the_leaving_atom": 92}, {"atoms": "Zr6–F10", "group": "FH", "length_ang": 3.424, "bond_order": 0.04, "charge": -0.63, "hydrogen_bonds_accepted": 0, "angle_from_the_leaving_atom": 69}, {"atoms": "Zr6–O13", "group": "OH", "length_ang": 2.006, "bond_order": 0.83, "charge": -0.89, "hydrogen_bonds_accepted": 0, "angle_from_the_leaving_atom": 110}], "other_changing_bonds": [{"atoms": "F10–H20", "length_ang": 1.062, "bond_order": 0.49}, {"atoms": "O12–H20", "length_ang": 1.312, "bond_order": 0.33}], "other_imaginary_modes_counted_as_real_per_cm": ["19i"]}, {"point": "intermediate 1", "what": "an intermediate with the bond whole, and a new group other than water on the metal", "molecules": "Zr₂H₁₀O₈F₃⁻", "free_energy_at_25_C_kJ_per_mol": {"ωB97M-V": -120.6, "PBE0-D3(BJ)": -90.1, "r²SCAN-D4": -116.2, "LC-ωPBE-D3(BJ)": -109.1, "ωB97M-V in C-PCM": -190.9}, "energy_without_thermal_terms_by_ωB97M-V_kJ_per_mol": -202.2, "centre": "Zr6", "centre's_charge": 1.78, "centre's_neighbours": [{"atoms": "Zr6–O5", "group": "O(Zr), which leaves", "length_ang": 2.005, "bond_order": 0.82, "charge": -0.85, "hydrogen_bonds_accepted": 0}, {"atoms": "Zr6–O7", "group": "OH", "length_ang": 2.105, "bond_order": 0.6, "charge": -0.88, "hydrogen_bonds_accepted": 1, "angle_from_the_leaving_atom": 89}, {"atoms": "Zr6–F8", "group": "F", "length_ang": 2.008, "bond_order": 0.65, "charge": -0.6, "hydrogen_bonds_accepted": 0, "angle_from_the_leaving_atom": 100}, {"atoms": "Zr6–F9", "group": "F", "length_ang": 2.038, "bond_order": 0.59, "charge": -0.63, "hydrogen_bonds_accepted": 0, "angle_from_the_leaving_atom": 95}, {"atoms": "Zr6–F10", "group": "F", "length_ang": 2.054, "bond_order": 0.55, "charge": -0.65, "hydrogen_bonds_accepted": 0, "angle_from_the_leaving_atom": 164}, {"atoms": "Zr6–O13", "group": "OH₂", "length_ang": 2.297, "bond_order": 0.32, "charge": -0.74, "hydrogen_bonds_accepted": 0, "angle_from_the_leaving_atom": 84}]}, {"point": "saddle 2", "what": "Between the two ends of its descents, H20 moves from O12 to O5.", "unstable_mode_per_cm": "1232i", "that_mode_mostly_changes": ["O12–H20", "O5–H20"], "free_energy_at_25_C_kJ_per_mol": {"ωB97M-V": -75.8, "PBE0-D3(BJ)": -52.2, "r²SCAN-D4": -77.7, "LC-ωPBE-D3(BJ)": -70.1, "ωB97M-V in C-PCM": -149.2}, "energy_without_thermal_terms_by_ωB97M-V_kJ_per_mol": -147.3, "centre": "Zr6", "centre's_charge": 1.81, "centre's_neighbours": [{"atoms": "Zr6–O5", "group": "OH(Zr), which leaves", "length_ang": 2.046, "bond_order": 0.69, "charge": -0.88, "hydrogen_bonds_accepted": 0}, {"atoms": "Zr6–O7", "group": "OH", "length_ang": 2.097, "bond_order": 0.61, "charge": -0.88, "hydrogen_bonds_accepted": 1, "angle_from_the_leaving_atom": 87}, {"atoms": "Zr6–F8", "group": "F", "length_ang": 1.996, "bond_order": 0.67, "charge": -0.59, "hydrogen_bonds_accepted": 0, "angle_from_the_leaving_atom": 96}, {"atoms": "Zr6–F9", "group": "F", "length_ang": 2.038, "bond_order": 0.59, "charge": -0.63, "hydrogen_bonds_accepted": 0, "angle_from_the_leaving_atom": 168}, {"atoms": "Zr6–F10", "group": "F", "length_ang": 2.03, "bond_order": 0.6, "charge": -0.62, "hydrogen_bonds_accepted": 0, "angle_from_the_leaving_atom": 95}, {"atoms": "Zr6–O13", "group": "OH₂", "length_ang": 2.297, "bond_order": 0.32, "charge": -0.74, "hydrogen_bonds_accepted": 0, "angle_from_the_leaving_atom": 85}], "other_changing_bonds": [{"atoms": "O5–H20", "length_ang": 1.193, "bond_order": 0.42}, {"atoms": "O12–H20", "length_ang": 1.245, "bond_order": 0.38}]}, {"point": "intermediate 2", "what": "an intermediate with the bond whole, and a new group other than water on the metal", "molecules": "Zr₂H₁₀O₈F₃⁻", "free_energy_at_25_C_kJ_per_mol": {"ωB97M-V": -136.8, "PBE0-D3(BJ)": -104.2, "r²SCAN-D4": -128.6, "LC-ωPBE-D3(BJ)": -128.3, "ωB97M-V in C-PCM": -209.5}, "energy_without_thermal_terms_by_ωB97M-V_kJ_per_mol": -206.1, "centre": "Zr6", "centre's_charge": 1.82, "centre's_neighbours": [{"atoms": "Zr6–O5", "group": "OH(Zr), which leaves", "length_ang": 2.186, "bond_order": 0.45, "charge": -0.84, "hydrogen_bonds_accepted": 0}, {"atoms": "Zr6–O7", "group": "OH", "length_ang": 2.106, "bond_order": 0.59, "charge": -0.88, "hydrogen_bonds_accepted": 1, "angle_from_the_leaving_atom": 88}, {"atoms": "Zr6–F8", "group": "F", "length_ang": 2.033, "bond_order": 0.6, "charge": -0.63, "hydrogen_bonds_accepted": 0, "angle_from_the_leaving_atom": 85}, {"atoms": "Zr6–F9", "group": "F", "length_ang": 2.014, "bond_order": 0.64, "charge": -0.61, "hydrogen_bonds_accepted": 0, "angle_from_the_leaving_atom": 175}, {"atoms": "Zr6–F10", "group": "F", "length_ang": 2.034, "bond_order": 0.6, "charge": -0.63, "hydrogen_bonds_accepted": 0, "angle_from_the_leaving_atom": 92}, {"atoms": "Zr6–O13", "group": "OH", "length_ang": 2.088, "bond_order": 0.62, "charge": -0.87, "hydrogen_bonds_accepted": 1, "angle_from_the_leaving_atom": 86}]}, {"point": "saddle 3", "what": "Between the two ends of its descents, Zr6–O5 breaks.", "unstable_mode_per_cm": "66i", "that_mode_mostly_changes": ["O5–Zr6"], "free_energy_at_25_C_kJ_per_mol": {"ωB97M-V": -73.4, "PBE0-D3(BJ)": -46.0, "r²SCAN-D4": -68.9, "LC-ωPBE-D3(BJ)": -61.8, "ωB97M-V in C-PCM": -129.9}, "energy_without_thermal_terms_by_ωB97M-V_kJ_per_mol": -150.4, "centre": "Zr6", "centre's_charge": 1.88, "centre's_neighbours": [{"atoms": "Zr6–O5", "group": "OH(Zr), which leaves", "length_ang": 3.29, "bond_order": 0.05, "charge": -0.89, "hydrogen_bonds_accepted": 0}, {"atoms": "Zr6–O7", "group": "OH", "length_ang": 1.976, "bond_order": 0.91, "charge": -0.84, "hydrogen_bonds_accepted": 0, "angle_from_the_leaving_atom": 168}, {"atoms": "Zr6–F8", "group": "F", "length_ang": 2.005, "bond_order": 0.64, "charge": -0.61, "hydrogen_bonds_accepted": 0, "angle_from_the_leaving_atom": 87}, {"atoms": "Zr6–F9", "group": "F", "length_ang": 2.011, "bond_order": 0.62, "charge": -0.59, "hydrogen_bonds_accepted": 1, "angle_from_the_leaving_atom": 59}, {"atoms": "Zr6–F10", "group": "F", "length_ang": 2.052, "bond_order": 0.54, "charge": -0.59, "hydrogen_bonds_accepted": 1, "angle_from_the_leaving_atom": 76}, {"atoms": "Zr6–O13", "group": "OH", "length_ang": 2.047, "bond_order": 0.7, "charge": -0.85, "hydrogen_bonds_accepted": 1, "angle_from_the_leaving_atom": 77}]}, {"point": "the products' complex", "molecules": "ZrH₄O₃F₃⁻ + ZrH₆O₅", "free_energy_at_25_C_kJ_per_mol": {"ωB97M-V": -90.1, "PBE0-D3(BJ)": -66.4, "r²SCAN-D4": -86.5, "LC-ωPBE-D3(BJ)": -81.4, "ωB97M-V in C-PCM": -149.7}, "energy_without_thermal_terms_by_ωB97M-V_kJ_per_mol": -162.2, "centre": "Zr6", "centre's_charge": 1.8, "centre's_neighbours": [{"atoms": "Zr6–O5", "group": "OH₂(Zr), which leaves", "length_ang": 4.105, "bond_order": 0, "charge": -0.75, "hydrogen_bonds_accepted": 0}, {"atoms": "Zr6–O7", "group": "OH", "length_ang": 2.015, "bond_order": 0.82, "charge": -0.88, "hydrogen_bonds_accepted": 0}, {"atoms": "Zr6–F8", "group": "F", "length_ang": 2.015, "bond_order": 0.63, "charge": -0.61, "hydrogen_bonds_accepted": 0}, {"atoms": "Zr6–F9", "group": "F", "length_ang": 2.026, "bond_order": 0.6, "charge": -0.62, "hydrogen_bonds_accepted": 0}, {"atoms": "Zr6–F10", "group": "F", "length_ang": 2.046, "bond_order": 0.56, "charge": -0.6, "hydrogen_bonds_accepted": 1}, {"atoms": "Zr6–O12", "group": "OH", "length_ang": 2.09, "bond_order": 0.61, "charge": -0.87, "hydrogen_bonds_accepted": 1}, {"atoms": "Zr6–O13", "group": "OH₂", "length_ang": 2.303, "bond_order": 0.32, "charge": -0.73, "hydrogen_bonds_accepted": 0}]}], "barrier": {"at_25_C_kJ_per_mol": {"ωB97M-V": 63.5, "PBE0-D3(BJ)": 58.2, "r²SCAN-D4": 59.7, "LC-ωPBE-D3(BJ)": 66.4, "ωB97M-V in C-PCM": 79.7}, "range_over_the_methods_kJ_per_mol": 21.5, "that_range_as_percent_of_ωB97M-V's_barrier": 34, "by_ωB97M-V_it_runs": "from intermediate 2 to saddle 3", "its_parts_by_ωB97M-V_kJ_per_mol": {"energy_in_a_vacuum": 52.0, "the_continuum": 3.6, "zero_point_energy": 3.3, "thermal_enthalpy": -2.8, "minus_T_times_entropy": 7.3}, "the_same_rise_by_the_structures'_B3LYP-D4_kJ_per_mol": 66.3}, "rates": [{"celsius": 25, "barrier_by_ωB97M-V_kJ_per_mol": 63.5, "log10_of_the_rate_per_second_with_1_mol_per_L_of_etchant": {"ωB97M-V": 1.7, "PBE0-D3(BJ)": 2.6, "r²SCAN-D4": 2.3, "LC-ωPBE-D3(BJ)": 1.2, "ωB97M-V in C-PCM": -1.2}}, {"celsius": 80, "barrier_by_ωB97M-V_kJ_per_mol": 64.6, "log10_of_the_rate_per_second_with_1_mol_per_L_of_etchant": {"ωB97M-V": 3.3, "PBE0-D3(BJ)": 4.1, "r²SCAN-D4": 3.9, "LC-ωPBE-D3(BJ)": 2.9, "ωB97M-V in C-PCM": 0.9}}], "another_path": {"mechanism": "binding first: the metal takes a new group, beside its waters or in place of one, and the bond breaks afterwards", "points": ["the reactants' complex", {"point": "saddle 4", "what": "Between the two ends of its descents, Zr6–F10 forms.", "unstable_mode_per_cm": "98i", "that_mode_mostly_changes": ["Zr6–F10"], "free_energy_at_25_C_kJ_per_mol": {"ωB97M-V": -49.7, "PBE0-D3(BJ)": -26.3, "r²SCAN-D4": -48.1, "LC-ωPBE-D3(BJ)": -42.8, "ωB97M-V in C-PCM": -101.8}, "energy_without_thermal_terms_by_ωB97M-V_kJ_per_mol": -129.7, "centre": "Zr6", "centre's_charge": 1.87, "centre's_neighbours": [{"atoms": "Zr6–O5", "group": "OH(Zr), which leaves", "length_ang": 2.138, "bond_order": 0.51, "charge": -0.83, "hydrogen_bonds_accepted": 0}, {"atoms": "Zr6–O7", "group": "OH", "length_ang": 1.972, "bond_order": 0.93, "charge": -0.84, "hydrogen_bonds_accepted": 0, "angle_from_the_leaving_atom": 104}, {"atoms": "Zr6–F8", "group": "F", "length_ang": 2.003, "bond_order": 0.65, "charge": -0.6, "hydrogen_bonds_accepted": 0, "angle_from_the_leaving_atom": 151}, {"atoms": "Zr6–F9", "group": "F", "length_ang": 2.01, "bond_order": 0.64, "charge": -0.61, "hydrogen_bonds_accepted": 0, "angle_from_the_leaving_atom": 86}, {"atoms": "Zr6–F10", "group": "F", "length_ang": 3.471, "bond_order": 0.04, "charge": -0.72, "hydrogen_bonds_accepted": 2, "angle_from_the_leaving_atom": 74}, {"atoms": "Zr6–O13", "group": "OH", "length_ang": 2.061, "bond_order": 0.67, "charge": -0.88, "hydrogen_bonds_accepted": 1, "angle_from_the_leaving_atom": 84}]}, "intermediate 2", "saddle 3", "the products' complex"], "barrier_at_25_C_kJ_per_mol": {"ωB97M-V": 63.5, "PBE0-D3(BJ)": 58.2, "r²SCAN-D4": 59.7, "LC-ωPBE-D3(BJ)": 66.4, "ωB97M-V in C-PCM": 79.7}}, "net_reaction": {"about": "That bond's reaction with the neutral reagent, between separate molecules in the continuum with no explicit water, each at 1 mol/L but for water, which is pure. Against eight measured equilibria, ωB97M-V's net reactions are 28 kJ/mol (109%) too favourable for the four in which HF replaces a borate's OH, and 6 (47%) off on average for the rest. Against the NBS tables (Wagman et al., J. Phys. Chem. Ref. Data 11, Suppl. 2, 1982), ωB97M-V in SMD hydrates a lone HF 14 kJ/mol (43%) too weakly, and a water 4 kJ/mol (16%) too strongly, which by itself makes the side with HF too high.", "smiles": "F + [OH][Zr]([OH])([OH])[O][Zr]([OH])([F])[F] >> [OH][Zr]([F])([F])[F] + [OH][Zr]([OH])([OH])[OH]", "free_energy_at_25_C_kJ_per_mol": {"ωB97M-V": -43.6, "PBE0-D3(BJ)": -38.9, "r²SCAN-D4": -42.2, "LC-ωPBE-D3(BJ)": -46.6, "CCSD(T)": -33.0, "ωB97M-V in C-PCM": -42.5}, "energy_without_thermal_terms_by_ωB97M-V_kJ_per_mol": -17.0}, "other_saddles_or_held_points": {"about": "These are the structures' own B3LYP-D4 energies, with no thermal terms, above the reactants' complex. None is on the paths above.", "list": [{"between": ["the products' complex", "an intermediate with the bond whole, and a new group other than water on the metal"], "is_a_saddle": true, "energy_kJ_per_mol": 22.9, "changing_bonds_ang": ["O–Zr 3.08"]}, {"between": ["intermediate 2", "an intermediate with the bond whole, and a new group other than water on the metal"], "is_a_saddle": true, "energy_kJ_per_mol": 38.0, "changing_bonds_ang": ["O–H 1.30", "O–H 1.44", "O–H 1.06", "O–H 1.14"]}]}, "starts_in_the_search": 11171, "series": ["M(OH)F₂–OM(OH)₃, in which what changes is the element M", "Zr(OH)F₂–OZr(OH)₃ with each etchant"], "structures_ang": {"the separate cluster": ["O 0.223 2.885 -0.393", "Zr -0.241 1.010 -0.826", "O 1.394 -0.092 -1.196", "O -1.429 1.074 -2.418", "O -1.069 0.024 0.686", "Zr -0.503 -1.478 1.780", "O 1.194 -1.950 0.912", "F -1.767 -2.981 1.608", "F -0.160 -0.904 3.635", "H 0.489 3.248 0.464", "H 2.247 0.237 -1.514", "H -1.834 0.324 -2.876", "H 1.455 -1.398 0.137"], "the reactants' complex": ["O -2.655 -1.266 0.140", "Zr -1.651 0.469 -0.138", "O -2.761 1.781 0.932", "O -2.462 0.927 -1.946", "O -0.267 0.144 1.361", "Zr 1.095 -1.122 1.817", "O 1.045 -2.463 0.294", "F 0.136 -2.297 3.129", "F 2.365 -0.543 3.261", "F 1.920 0.893 -1.564", "O -0.100 2.162 -0.665", "O -0.121 -0.754 -1.482", "O 2.713 -0.111 0.583", "H -2.435 -1.914 0.824", "H -3.470 2.327 0.565", "H -2.109 1.062 -2.834", "H 1.781 -3.009 -0.017", "H 0.754 1.776 -1.034", "H 3.276 0.534 1.039", "H 0.673 -0.185 -1.667", "H 0.258 -1.506 -0.958", "H 2.434 0.309 -0.306", "H -0.421 2.786 -1.334"], "saddle 1": ["O -0.095 -2.967 -1.398", "Zr 0.263 -0.627 -1.138", "O -1.331 -0.525 -2.378", "O -1.328 -1.034 0.520", "O 0.403 1.207 -0.442", "Zr -0.006 2.527 0.988", "O -1.555 1.267 1.635", "F 0.410 2.772 2.955", "F 1.735 3.533 0.671", "F 1.960 0.000 2.203", "O 1.662 -0.606 -2.603", "O 1.574 -1.427 0.346", "O -1.150 4.005 0.261", "H 0.662 -3.560 -1.259", "H -2.126 -1.070 -2.446", "H -1.478 -0.160 1.030", "H -1.938 1.307 2.522", "H 2.617 -0.584 -2.456", "H -1.059 -1.687 1.184", "H 1.793 -0.653 1.382", "H 1.563 -2.352 0.626", "H -2.083 3.874 0.037", "H -0.493 -3.241 -2.240"], "intermediate 1": ["O -1.678 -0.803 -0.040", "Zr -0.679 0.773 -0.986", "O -0.157 2.699 -1.367", "O -1.426 0.430 -2.848", "O 1.039 -0.193 -1.086", "Zr 2.198 -1.437 -0.022", "O 1.920 -0.198 1.657", "F 4.007 -0.681 -0.453", "F 2.384 -2.818 -1.510", "F 2.873 -2.861 1.295", "O -2.688 1.861 -0.290", "O -0.123 1.295 1.236", "O 0.209 -2.479 0.467", "H -2.376 -0.721 0.624", "H -0.401 3.527 -0.934", "H -1.740 -0.436 -3.144", "H 2.136 -0.467 2.560", "H -2.653 2.821 -0.153", "H -0.601 -1.873 0.334", "H 0.130 2.221 1.367", "H 0.694 0.738 1.497", "H 0.117 -2.903 1.333", "H -3.185 1.504 0.464"], "saddle 2": ["O -0.583 -1.967 2.559", "Zr 0.519 -1.238 1.056", "O 1.004 0.571 1.939", "O 2.079 -2.479 1.272", "O -1.061 -0.360 -0.107", "Zr -1.486 1.380 -1.098", "O 0.295 1.089 -2.164", "F -2.707 0.568 -2.453", "F -1.540 3.255 -1.893", "F -3.026 1.903 0.116", "O 1.797 -0.360 -0.665", "O -0.410 -2.558 -0.558", "O -0.184 2.383 0.507", "H -1.454 -1.691 2.874", "H 0.812 0.696 2.881", "H 2.706 -2.880 0.656", "H 0.728 1.799 -2.659", "H 2.351 -0.965 -1.180", "H 0.292 1.730 1.124", "H -0.952 -1.438 -0.605", "H 0.135 -2.716 -1.343", "H -0.588 3.062 1.067", "H 1.273 0.216 -1.326"], "intermediate 2": ["O 0.366 2.771 1.651", "Zr -0.698 1.609 0.409", "O -1.256 2.952 -0.994", "O -1.600 0.055 -0.999", "O 0.182 -0.215 1.231", "Zr 0.959 -2.151 0.577", "O -0.699 -2.318 -0.712", "F 2.378 -1.863 2.003", "F 1.840 -3.859 -0.025", "F -0.156 -3.160 1.947", "O -2.371 1.583 1.512", "O 1.124 1.341 -0.965", "O 1.958 -1.081 -0.912", "H 1.274 3.099 1.620", "H -0.951 3.065 -1.904", "H -1.645 0.284 -1.939", "H -1.435 -2.894 -0.460", "H -3.219 1.137 1.385", "H -1.270 -0.914 -0.936", "H 1.038 1.657 -1.877", "H 1.496 0.389 -1.012", "H 2.262 -1.448 -1.754", "H 0.424 -0.040 2.155"], "saddle 3": ["O 3.358 -0.178 -1.543", "Zr 1.869 0.728 -0.496", "O 3.001 1.397 1.047", "O 0.069 1.735 0.570", "O 1.170 -0.988 0.352", "Zr -2.008 -1.646 0.890", "O -3.881 -2.275 0.879", "F -1.430 -2.397 2.658", "F -0.809 -2.990 -0.003", "F -2.015 -0.689 -0.924", "O 1.907 2.408 -1.663", "O 0.210 0.146 -2.042", "O -1.776 0.236 1.661", "H 3.592 -1.106 -1.398", "H 2.669 1.930 1.783", "H -0.365 2.476 0.121", "H -4.645 -1.844 1.289", "H 1.355 2.691 -2.403", "H -0.660 1.174 0.984", "H -0.649 -0.170 -1.661", "H -0.017 0.809 -2.711", "H -1.692 0.333 2.622", "H 0.746 -1.779 -0.012"], "the products' complex": ["O 0.699 -0.771 -3.736", "Zr 0.386 -1.283 -1.832", "O -1.490 -0.647 -1.652", "O 1.838 -0.078 -1.007", "O 0.331 -1.956 0.359", "Zr -0.787 1.652 1.967", "O -2.139 1.482 3.451", "F 0.548 2.562 3.170", "F -1.373 3.445 1.229", "F -2.019 0.672 0.660", "O 0.610 -3.279 -2.105", "O 0.278 -0.137 2.157", "O 0.661 1.932 0.198", "H 1.379 -0.889 -4.411", "H -1.750 -0.167 -0.834", "H 2.546 0.257 -1.577", "H -3.023 1.092 3.410", "H 0.620 -3.651 -2.999", "H -0.338 -2.618 0.593", "H 1.135 1.170 -0.264", "H 1.130 -0.149 2.615", "H 0.303 -1.235 1.090", "H 0.456 2.594 -0.480"], "saddle 4": ["O 0.904 -1.693 2.110", "Zr 1.231 -1.247 0.180", "O 1.605 -3.099 -0.517", "O -1.033 -1.440 -0.006", "O 0.656 0.896 0.300", "Zr -1.122 2.083 0.263", "O -0.719 3.593 1.466", "F -2.982 2.417 -0.403", "F -0.461 2.790 -1.499", "F -1.493 -0.313 -2.222", "O 3.135 -0.616 0.307", "O 0.929 -0.711 -2.037", "O -1.909 0.579 1.432", "H 0.063 -1.919 2.529", "H 1.697 -3.415 -1.425", "H -1.337 -1.068 -0.896", "H -0.905 3.627 2.416", "H 3.488 0.261 0.508", "H -1.452 -0.812 0.651", "H 1.190 -1.403 -2.663", "H -0.063 -0.498 -2.231", "H -2.863 0.541 1.593", "H 1.440 1.447 0.144"]}, "run_times": ["search by a learned potential (OrbMol-v2) plus a model of solvation, 6 runs (10 to 23 atoms): 97 to 1,667 s each on 16 vCPUs (AMD EPYC, Intel Xeon).", "convergence of saddles, with the descents to their ends, by B3LYP-D4 in C-PCM water, in PySCF, 7 runs (23 atoms): 650 to 1,422 s each on 8 vCPUs (AMD EPYC, Intel Xeon).", "relaxation of the lowest candidates by B3LYP-D4 in C-PCM water, in PySCF, 5 runs (13 to 23 atoms): 307 to 724 s each on 8 vCPUs (AMD EPYC).", "vibrations by B3LYP-D4 in C-PCM water, in PySCF, 10 runs (13 to 23 atoms): 209 to 1,429 s each on 16 vCPUs (AMD EPYC, Intel Xeon).", "def2-TZVPD single points in PySCF, in four functionals in SMD water, and in ωB97M-V also in C-PCM and a vacuum, 11 runs (23 atoms): 559 to 802 s each on 8 vCPUs (AMD EPYC, Intel Xeon).", "relaxation of the lowest candidates by B3LYP-D4 in C-PCM water, in PySCF, 4 runs (2 to 10 atoms): 12 to 149 s each on 4 vCPUs (AMD EPYC, Intel Xeon).", "vibrations by B3LYP-D4 in C-PCM water, in PySCF, 4 runs (2 to 10 atoms): 7 to 128 s each on 4 vCPUs (AMD EPYC, Intel Xeon).", "search by a learned potential (OrbMol-v2) plus a model of solvation, 3 runs (2 to 9 atoms): 11 to 228 s each on 4 vCPUs (AMD EPYC).", "def2-TZVPD single points in PySCF, in four functionals in SMD water, and in ωB97M-V also in C-PCM and a vacuum, 5 runs (2 to 13 atoms): 11 to 458 s each on 4 vCPUs (AMD EPYC, Intel Xeon)."]}